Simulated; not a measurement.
{"series": "Adatoms on the Se face, in monolayer WSSe", "what_changes": "what is put in", "about": "These values are gathered from the members' own records, and the series may have further members that aren't given here. A pair of members is compared in the methods that have both. The methods disagree on it if two put it in opposite orders, each by more than any stated margin, and it's otherwise too close to tell if one is within that margin. Signs are counted likewise. A percentage is null where the mean size is within the margin. Agreement between methods doesn't show that they're right.", "quantities": [{"quantity": "the neutral defect's formation energy, with every element from its own phase, in eV", "methods_and_checks": ["Plane-wave DFT, of single defects or pairs in free-standing monolayers, in cells of 72 to 252 sites at Γ, with no spin–orbit coupling. Each charge's lowest shape and spin was searched for, and charged cells are corrected to a lone defect. HSE06, r²SCAN+rVV10 and rev-vdW-DF2 are relaxed on their own lattices. The screened hybrid, whose exact exchange follows the sheet's screening, is a single point on HSE06's structure. X_Y is X on a site of Y, v a vacancy, ad an adatom and i an interstitial. The levels missed their lab check, by about 15% of the gap against 12 that were measured on substrates, and ordered those no better than chance. HSE06's type of doping was right in 24 of 26 cases. No formation energy was checked against a measurement."], "members": [{"member": "H_ad", "note": "At the charge 0 the same atoms were 0.3 eV lower as another defect, in HSE06, which isn't counted.", "HSE06": 2.06, "r²SCAN+rVV10": 2.0, "rev-vdW-DF2": 1.98}, {"member": "C_ad", "note": "At the charge 0 the adatom has sunk in and pushed the atom under it towards the other face, nearly as a split interstitial, so this isn't a plain adatom's value. At the charge 0, r²SCAN+rVV10 has another shape or spin than HSE06, and rev-vdW-DF2 starts from that. At the charge 0 the same atoms were 2.7 eV lower as another defect, in HSE06, which isn't counted.", "HSE06": 5.9, "r²SCAN+rVV10": 6.22, "rev-vdW-DF2": 5.88}, {"member": "N_ad", "note": "At the charge 0 the same atoms were 2.9 eV lower as another defect, in HSE06, which isn't counted.", "HSE06": 4.94, "r²SCAN+rVV10": 4.6, "rev-vdW-DF2": 4.6}, {"member": "F_ad", "note": "In rev-vdW-DF2 a carrier spreads over the cell, unlike in HSE06.", "HSE06": -0.36, "r²SCAN+rVV10": -0.63, "rev-vdW-DF2": -0.76}, {"member": "Na_ad", "HSE06": 0.64, "r²SCAN+rVV10": 0.41, "rev-vdW-DF2": 0.36}, {"member": "Al_ad", "HSE06": 2.79, "r²SCAN+rVV10": 2.81, "rev-vdW-DF2": 2.35}, {"member": "S_ad", "note": "At the charge 0 the same atoms were 0.5 eV lower as another defect, in HSE06, which isn't counted.", "HSE06": 1.52, "r²SCAN+rVV10": 1.47, "rev-vdW-DF2": 1.44}, {"member": "Cl_ad", "HSE06": 0.66, "r²SCAN+rVV10": 0.36, "rev-vdW-DF2": 0.26}, {"member": "K_ad", "note": "A carrier spreads over the cell, so this value depends on the cell's size. In r²SCAN+rVV10 it moves by +0.21 eV from Γ to the zone's boundary.", "HSE06": 0.14, "r²SCAN+rVV10": -0.22, "rev-vdW-DF2": -0.1}, {"member": "Sc_ad", "HSE06": 2.88, "r²SCAN+rVV10": 2.68, "rev-vdW-DF2": 2.7}, {"member": "Ti_ad", "note": "At the charge 0 the same atoms were 1.1 eV lower as another defect, in HSE06, which isn't counted.", "HSE06": 3.18, "r²SCAN+rVV10": 3.41, "rev-vdW-DF2": 3.71}, {"member": "Ni_ad", "note": "Its reservoir is a metal that HSE06 suits poorly.", "HSE06": 2.13, "r²SCAN+rVV10": 2.36, "rev-vdW-DF2": 2.19}, {"member": "Cu_ad", "HSE06": 2.57, "r²SCAN+rVV10": 2.9, "rev-vdW-DF2": 2.65}, {"member": "Se_ad", "HSE06": 1.46, "r²SCAN+rVV10": 1.46, "rev-vdW-DF2": 1.46}, {"member": "Pd_ad", "note": "Its reservoir is a metal that HSE06 suits poorly.", "HSE06": 1.71, "r²SCAN+rVV10": 2.3, "rev-vdW-DF2": 2.18}, {"member": "In_ad", "HSE06": 1.82, "r²SCAN+rVV10": 1.79, "rev-vdW-DF2": 1.54}, {"member": "Sb_ad", "note": "At the charge 0, r²SCAN+rVV10 has another shape or spin than HSE06, and rev-vdW-DF2 starts from that.", "HSE06": 2.46, "r²SCAN+rVV10": 2.55, "rev-vdW-DF2": 2.64}, {"member": "Hf_ad", "note": "At the charge 0, r²SCAN+rVV10 has another shape or spin than HSE06, and rev-vdW-DF2 starts from that. At the charge 0 the same atoms were 2.8 eV lower as another defect, in HSE06, which isn't counted.", "HSE06": 5.04, "r²SCAN+rVV10": 5.0, "rev-vdW-DF2": 4.96}, {"member": "W_ad", "note": "At the charge 0 the same atoms were 3.1 eV lower as another defect, in HSE06, which isn't counted.", "HSE06": 7.12, "r²SCAN+rVV10": 7.26, "rev-vdW-DF2": 7.5}, {"member": "Pt_ad", "note": "Its reservoir is a metal that HSE06 suits poorly.", "HSE06": 3.1, "r²SCAN+rVV10": 3.6, "rev-vdW-DF2": 3.39}, {"member": "Au_ad", "HSE06": 2.53, "r²SCAN+rVV10": 2.89, "rev-vdW-DF2": 2.53}, {"member": "Bi_ad", "HSE06": 2.25, "r²SCAN+rVV10": 2.27, "rev-vdW-DF2": 2.46}], "agreement": {"margin": 0.1, "all methods": {"on_each_member's_sign": {"agree": 21, "disagree": 1}, "on_each_pair's_order": {"agree": 207, "disagree": 11, "too_close_to_tell": 13}}, "r²SCAN+rVV10 against HSE06": {"on_each_member's_sign": {"agree": 21, "disagree": 1}, "on_each_pair's_order": {"agree": 214, "disagree": 4, "too_close_to_tell": 13}, "mean_difference": 0.0432, "mean_absolute_difference_as_percent_of_the_mean_size": 8.2, "mean_absolute_difference_in_changes_between_members_as_percent_of_their_mean_size": 15.6}, "rev-vdW-DF2 against HSE06": {"on_each_member's_sign": {"agree": 21, "disagree": 0, "too_close_to_tell": 1}, "on_each_pair's_order": {"agree": 210, "disagree": 6, "too_close_to_tell": 15}, "mean_difference": -0.0282, "mean_absolute_difference_as_percent_of_the_mean_size": 8.8, "mean_absolute_difference_in_changes_between_members_as_percent_of_their_mean_size": 16.4}}}, {"quantity": "the (+1/0) level, in eV above the middle of each method's own gap", "methods_and_checks": ["Plane-wave DFT, of single defects or pairs in free-standing monolayers, in cells of 72 to 252 sites at Γ, with no spin–orbit coupling. Each charge's lowest shape and spin was searched for, and charged cells are corrected to a lone defect. HSE06, r²SCAN+rVV10 and rev-vdW-DF2 are relaxed on their own lattices. The screened hybrid, whose exact exchange follows the sheet's screening, is a single point on HSE06's structure. X_Y is X on a site of Y, v a vacancy, ad an adatom and i an interstitial. The levels missed their lab check, by about 15% of the gap against 12 that were measured on substrates, and ordered those no better than chance. HSE06's type of doping was right in 24 of 26 cases. No formation energy was checked against a measurement."], "members": [{"member": "H_ad", "note": "HSE06's gap is 2.24 eV. At the charge +1 the same atoms were 0.9 eV lower as another defect, in r²SCAN+rVV10's rough search, which isn't counted. At the charge 0 the same atoms were 0.3 eV lower as another defect, in HSE06, which isn't counted.", "HSE06": -0.23, "screened hybrid": -0.25, "r²SCAN+rVV10": -0.24, "rev-vdW-DF2": -0.25}, {"member": "C_ad", "note": "HSE06's gap is 2.24 eV. At the charge 0 the adatom has sunk in and pushed the atom under it towards the other face, nearly as a split interstitial, so this isn't a plain adatom's value. At the charge 0, r²SCAN+rVV10 has another shape or spin than HSE06, and rev-vdW-DF2 starts from that. At the charge +1 the same atoms were 1.9 eV lower as another defect, in r²SCAN+rVV10's rough search, which isn't counted. At the charge 0 the same atoms were 2.7 eV lower as another defect, in HSE06, which isn't counted.", "HSE06": -0.35, "screened hybrid": -0.35, "r²SCAN+rVV10": 0.02, "rev-vdW-DF2": -0.15}, {"member": "N_ad", "note": "HSE06's gap is 2.24 eV. At the charge +1, r²SCAN+rVV10 has another shape or spin than HSE06, and rev-vdW-DF2 starts from that. At the charge +1 the same atoms were 0.5 eV lower as another defect, in r²SCAN+rVV10's rough search, which isn't counted. At the charge 0 the same atoms were 2.9 eV lower as another defect, in HSE06, which isn't counted.", "HSE06": -1.22, "screened hybrid": -1.19, "r²SCAN+rVV10": -1.1, "rev-vdW-DF2": -0.74}, {"member": "F_ad", "note": "HSE06's gap is 2.24 eV. In rev-vdW-DF2 a carrier spreads over the cell, unlike in HSE06.", "HSE06": -1.06, "screened hybrid": -1.12, "r²SCAN+rVV10": -1.1, "rev-vdW-DF2": -1.24}, {"member": "Na_ad", "note": "HSE06's gap is 2.24 eV.", "HSE06": 0.56, "screened hybrid": 0.58, "r²SCAN+rVV10": 0.51, "rev-vdW-DF2": 0.27}, {"member": "Al_ad", "note": "HSE06's gap is 2.24 eV.", "HSE06": 0.44, "screened hybrid": 0.4, "r²SCAN+rVV10": 0.36, "rev-vdW-DF2": 0.24}, {"member": "S_ad", "note": "No such level was found in or near the gap."}, {"member": "Cl_ad", "note": "HSE06's gap is 2.24 eV. The defect overlaps its images, so this value depends on the cell's size. In r²SCAN+rVV10 it moves by -0.17 eV from Γ to the zone's boundary. At the charge +1, r²SCAN+rVV10 has another shape or spin than HSE06, and rev-vdW-DF2 starts from that.", "HSE06": -1.34, "screened hybrid": -1.36, "r²SCAN+rVV10": -1.28, "rev-vdW-DF2": -1.2}, {"member": "K_ad", "note": "HSE06's gap is 2.24 eV. A carrier spreads over the cell, so this is a shallow, band-like level whose depth is mostly set by the cell's size, above all in the screened hybrid. In r²SCAN+rVV10 it moves by +0.21 eV from Γ to the zone's boundary.", "HSE06": 0.68, "screened hybrid": 0.66, "r²SCAN+rVV10": 0.56, "rev-vdW-DF2": 0.44}, {"member": "Sc_ad", "note": "HSE06's gap is 2.24 eV.", "HSE06": 0.19, "screened hybrid": 0.15, "r²SCAN+rVV10": 0.09, "rev-vdW-DF2": -0.09}, {"member": "Ti_ad", "note": "HSE06's gap is 2.24 eV. At the charge 0 the same atoms were 1.1 eV lower as another defect, in HSE06, which isn't counted.", "HSE06": 0.2, "screened hybrid": 0.1, "r²SCAN+rVV10": 0.04, "rev-vdW-DF2": -0.15}, {"member": "Ni_ad", "note": "HSE06's gap is 2.24 eV.", "HSE06": -0.47, "screened hybrid": -0.91, "r²SCAN+rVV10": -1.06, "rev-vdW-DF2": -1.16}, {"member": "Cu_ad", "note": "HSE06's gap is 2.24 eV.", "HSE06": 0.01, "screened hybrid": -0.01, "r²SCAN+rVV10": -0.06, "rev-vdW-DF2": -0.25}, {"member": "Se_ad", "note": "No such level was found in or near the gap."}, {"member": "Pd_ad", "note": "HSE06's gap is 2.24 eV. At the charge +1, r²SCAN+rVV10 has another shape or spin than HSE06, and rev-vdW-DF2 starts from that.", "HSE06": -1.37, "screened hybrid": -1.36, "r²SCAN+rVV10": -1.21}, {"member": "In_ad", "note": "HSE06's gap is 2.24 eV.", "HSE06": 0.37, "screened hybrid": 0.33, "r²SCAN+rVV10": 0.31, "rev-vdW-DF2": 0.17}, {"member": "Sb_ad", "note": "HSE06's gap is 2.24 eV. At the charge 0, r²SCAN+rVV10 has another shape or spin than HSE06, and rev-vdW-DF2 starts from that.", "HSE06": -1.04, "screened hybrid": -0.99, "r²SCAN+rVV10": -0.9, "rev-vdW-DF2": -0.84}, {"member": "Hf_ad", "note": "HSE06's gap is 2.24 eV. At the charge 0, r²SCAN+rVV10 has another shape or spin than HSE06, and rev-vdW-DF2 starts from that. At the charge 0 the same atoms were 2.8 eV lower as another defect, in HSE06, which isn't counted.", "HSE06": 0.12, "screened hybrid": 0.17, "r²SCAN+rVV10": 0.12, "rev-vdW-DF2": -0.03}, {"member": "W_ad", "note": "HSE06's gap is 2.24 eV. At the charge 0 the same atoms were 3.1 eV lower as another defect, in HSE06, which isn't counted.", "HSE06": -0.53, "screened hybrid": -0.58, "r²SCAN+rVV10": -0.61, "rev-vdW-DF2": -0.58}, {"member": "Pt_ad", "note": "HSE06's gap is 2.24 eV.", "HSE06": -1.39, "screened hybrid": -1.35, "r²SCAN+rVV10": -1.23}, {"member": "Au_ad", "note": "HSE06's gap is 2.24 eV.", "HSE06": -1.0, "screened hybrid": -1.03, "r²SCAN+rVV10": -0.97, "rev-vdW-DF2": -0.99}, {"member": "Bi_ad", "note": "HSE06's gap is 2.24 eV.", "HSE06": -1.02, "screened hybrid": -1.01, "r²SCAN+rVV10": -0.93, "rev-vdW-DF2": -0.85}], "agreement": {"margin": 0.1, "all methods": {"on_each_member's_sign": {"agree": 15, "disagree": 1, "too_close_to_tell": 4}, "on_each_pair's_order": {"agree": 154, "disagree": 8, "too_close_to_tell": 28}}, "screened hybrid against HSE06": {"on_each_member's_sign": {"agree": 18, "disagree": 0, "too_close_to_tell": 2}, "on_each_pair's_order": {"agree": 171, "disagree": 0, "too_close_to_tell": 19}, "mean_difference": -0.0335, "mean_absolute_difference_as_percent_of_the_mean_size": 8.0, "mean_absolute_difference_in_changes_between_members_as_percent_of_their_mean_size": 10.1}, "r²SCAN+rVV10 against HSE06": {"on_each_member's_sign": {"agree": 16, "disagree": 0, "too_close_to_tell": 4}, "on_each_pair's_order": {"agree": 163, "disagree": 3, "too_close_to_tell": 24}, "mean_difference": -0.0115, "mean_absolute_difference_as_percent_of_the_mean_size": 18.3, "mean_absolute_difference_in_changes_between_members_as_percent_of_their_mean_size": 22.9}, "rev-vdW-DF2 against HSE06": {"on_each_member's_sign": {"agree": 14, "disagree": 1, "too_close_to_tell": 3}, "on_each_pair's_order": {"agree": 122, "disagree": 7, "too_close_to_tell": 24}, "mean_difference": -0.095, "mean_absolute_difference_as_percent_of_the_mean_size": 38.0, "mean_absolute_difference_in_changes_between_members_as_percent_of_their_mean_size": 38.4}}}, {"quantity": "the (0/-1) level, in eV above the middle of each method's own gap", "methods_and_checks": ["Plane-wave DFT, of single defects or pairs in free-standing monolayers, in cells of 72 to 252 sites at Γ, with no spin–orbit coupling. Each charge's lowest shape and spin was searched for, and charged cells are corrected to a lone defect. HSE06, r²SCAN+rVV10 and rev-vdW-DF2 are relaxed on their own lattices. The screened hybrid, whose exact exchange follows the sheet's screening, is a single point on HSE06's structure. X_Y is X on a site of Y, v a vacancy, ad an adatom and i an interstitial. The levels missed their lab check, by about 15% of the gap against 12 that were measured on substrates, and ordered those no better than chance. HSE06's type of doping was right in 24 of 26 cases. No formation energy was checked against a measurement."], "members": [{"member": "H_ad", "note": "HSE06's gap is 2.24 eV. At the charge 0 the same atoms were 0.3 eV lower as another defect, in HSE06, which isn't counted.", "HSE06": 0.67, "screened hybrid": 0.68, "r²SCAN+rVV10": 0.65, "rev-vdW-DF2": 0.48}, {"member": "C_ad", "note": "Its atoms didn't stay as named."}, {"member": "N_ad", "note": "HSE06's gap is 2.24 eV. At the charge 0 the same atoms were 2.9 eV lower as another defect, in HSE06, which isn't counted.", "HSE06": 0.51, "screened hybrid": 0.47, "r²SCAN+rVV10": 0.4, "rev-vdW-DF2": 0.19}, {"member": "F_ad", "note": "HSE06's gap is 2.24 eV. In rev-vdW-DF2 a carrier spreads over the cell, unlike in HSE06.", "HSE06": -0.42, "screened hybrid": -0.4, "r²SCAN+rVV10": -0.39, "rev-vdW-DF2": -0.41}, {"member": "Na_ad", "note": "HSE06's gap is 2.24 eV. The defect overlaps its images, so this value depends on the cell's size. In r²SCAN+rVV10 it moves by +0.12 eV from Γ to the zone's boundary. At the charge -1 the carrier is lower when spread over the cell in HSE06 and r²SCAN+rVV10, where a higher state that holds it is counted.", "HSE06": 1.53, "screened hybrid": 1.53, "r²SCAN+rVV10": 1.39, "rev-vdW-DF2": 1.18}, {"member": "Al_ad", "note": "HSE06's gap is 2.24 eV.", "HSE06": 1.33, "screened hybrid": 1.3, "r²SCAN+rVV10": 1.22, "rev-vdW-DF2": 1.06}, {"member": "S_ad", "note": "HSE06's gap is 2.24 eV. At the charge -1, r²SCAN+rVV10 has another shape or spin than HSE06, and rev-vdW-DF2 starts from that. At the charge 0 the same atoms were 0.5 eV lower as another defect, in HSE06, which isn't counted.", "HSE06": 1.32, "screened hybrid": 1.27, "r²SCAN+rVV10": 1.21, "rev-vdW-DF2": 1.05}, {"member": "Cl_ad", "note": "HSE06's gap is 2.24 eV.", "HSE06": -0.33, "screened hybrid": -0.32, "r²SCAN+rVV10": -0.32, "rev-vdW-DF2": -0.33}, {"member": "K_ad", "note": "No such level was found in or near the gap."}, {"member": "Sc_ad", "note": "HSE06's gap is 2.24 eV.", "HSE06": 1.45, "screened hybrid": 1.4, "r²SCAN+rVV10": 1.3, "rev-vdW-DF2": 1.1}, {"member": "Ti_ad", "note": "HSE06's gap is 2.24 eV. At the charge 0 the same atoms were 1.1 eV lower as another defect, in HSE06, which isn't counted.", "HSE06": 1.43, "screened hybrid": 1.32, "r²SCAN+rVV10": 1.16, "rev-vdW-DF2": 0.88}, {"member": "Ni_ad", "note": "HSE06's gap is 2.24 eV.", "HSE06": 1.45, "screened hybrid": 1.4, "r²SCAN+rVV10": 1.29, "rev-vdW-DF2": 1.12}, {"member": "Cu_ad", "note": "HSE06's gap is 2.24 eV.", "HSE06": 1.08, "screened hybrid": 1.1, "r²SCAN+rVV10": 1.05, "rev-vdW-DF2": 0.74}, {"member": "Se_ad", "note": "HSE06's gap is 2.24 eV.", "HSE06": 1.19, "screened hybrid": 1.14, "r²SCAN+rVV10": 1.11, "rev-vdW-DF2": 0.95}, {"member": "Pd_ad", "note": "HSE06's gap is 2.24 eV. At the charge -1, r²SCAN+rVV10 has another shape or spin than HSE06, and rev-vdW-DF2 starts from that.", "HSE06": 1.42, "screened hybrid": 1.4, "r²SCAN+rVV10": 1.31, "rev-vdW-DF2": 1.12}, {"member": "In_ad", "note": "HSE06's gap is 2.24 eV. The defect overlaps its images, so this value depends on the cell's size. In r²SCAN+rVV10 it moves by +0.14 eV from Γ to the zone's boundary.", "HSE06": 1.4, "screened hybrid": 1.38, "r²SCAN+rVV10": 1.26, "rev-vdW-DF2": 1.15}, {"member": "Sb_ad", "note": "HSE06's gap is 2.24 eV. At the charge 0, r²SCAN+rVV10 has another shape or spin than HSE06, and rev-vdW-DF2 starts from that.", "HSE06": 1.21, "screened hybrid": 1.15, "r²SCAN+rVV10": 0.99, "rev-vdW-DF2": 0.62}, {"member": "Hf_ad", "note": "HSE06's gap is 2.24 eV. At the charge 0, r²SCAN+rVV10 has another shape or spin than HSE06, and rev-vdW-DF2 starts from that. At the charge 0 the same atoms were 2.8 eV lower as another defect, in HSE06, which isn't counted.", "HSE06": 1.28, "screened hybrid": 1.15, "r²SCAN+rVV10": 1.06, "rev-vdW-DF2": 0.94}, {"member": "W_ad", "note": "HSE06's gap is 2.24 eV. At the charge 0 the same atoms were 3.1 eV lower as another defect, in HSE06, which isn't counted.", "HSE06": 1.35, "screened hybrid": 1.28, "r²SCAN+rVV10": 1.16, "rev-vdW-DF2": 0.84}, {"member": "Pt_ad", "note": "HSE06's gap is 2.24 eV.", "HSE06": 1.13, "screened hybrid": 1.0, "r²SCAN+rVV10": 0.93, "rev-vdW-DF2": 0.82}, {"member": "Au_ad", "note": "HSE06's gap is 2.24 eV.", "HSE06": 0.63, "screened hybrid": 0.58, "r²SCAN+rVV10": 0.5, "rev-vdW-DF2": 0.29}, {"member": "Bi_ad", "note": "HSE06's gap is 2.24 eV.", "HSE06": 1.37, "screened hybrid": 1.36, "r²SCAN+rVV10": 1.23, "rev-vdW-DF2": 0.93}], "agreement": {"margin": 0.1, "all methods": {"on_each_member's_sign": {"agree": 20, "disagree": 0}, "on_each_pair's_order": {"agree": 125, "disagree": 4, "too_close_to_tell": 61}}, "screened hybrid against HSE06": {"on_each_member's_sign": {"agree": 20, "disagree": 0}, "on_each_pair's_order": {"agree": 138, "disagree": 0, "too_close_to_tell": 52}, "mean_difference": -0.0405, "mean_absolute_difference_as_percent_of_the_mean_size": 4.1, "mean_absolute_difference_in_changes_between_members_as_percent_of_their_mean_size": 9.2}, "r²SCAN+rVV10 against HSE06": {"on_each_member's_sign": {"agree": 20, "disagree": 0}, "on_each_pair's_order": {"agree": 130, "disagree": 0, "too_close_to_tell": 60}, "mean_difference": -0.124, "mean_absolute_difference_as_percent_of_the_mean_size": 11.4, "mean_absolute_difference_in_changes_between_members_as_percent_of_their_mean_size": 16.1}, "rev-vdW-DF2 against HSE06": {"on_each_member's_sign": {"agree": 20, "disagree": 0}, "on_each_pair's_order": {"agree": 127, "disagree": 3, "too_close_to_tell": 60}, "mean_difference": -0.314, "mean_absolute_difference_as_percent_of_the_mean_size": 28.0, "mean_absolute_difference_in_changes_between_members_as_percent_of_their_mean_size": 29.1}}}]}